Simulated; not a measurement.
{"formula": "BaP5", "space_group": "P2_1/m", "property": "relaxed structure and formation energy", "method": {"name": "r²SCAN+rVV10", "program": "dft"}, "notes": ["The hull is built from a list of measured and predicted phases of these elements, in the same method. Most of those were relaxed by a learned potential and then loosely by DFT, which in a few left the potential's cell as it was.", "The states at the Fermi level are averaged over about 0.1 eV.", "A label such as P1 counts that element's sites, in the structure's order.", "The formation energy is relative to bcc Ba and black P (measured enthalpies usually start from red P or else from white P, which lies higher).", "Our list of phases has no other structure of this formula, so none was compared."], "values": {"formation_energy_eV_per_atom": -0.511, "energy_above_hull_meV_per_atom": 82, "cohesive_energy_eV_per_atom": 3.84, "band_gap_eV": 0.0, "states_at_fermi_level_per_eV_per_atom": 0.33, "unenhanced_sommerfeld_coefficient_mJ_per_K2_per_mol_of_atoms": 0.77, "density_g_per_cm3": 3.34, "volume_Å3_per_atom": 24.18, "magnetic_order": "none", "dimensions_of_bonding": 3, "is_polar": false, "nearest_neighbours_Å": {"P–P": 2.13, "Ba–P": 3.17}, "neighbours": {"Ba": "10 P at 3.17 to 3.61 Å [3 more P at 4.09 to 4.10 Å]", "P1": "2 P at 2.19 Å (91° apart) and 2 Ba at 3.17 and 3.20 Å", "P2": "2 P at 2.13 and 2.22 Å (107° apart) and 3 Ba (1 at 3.32, 1 at 3.33 and 1 at 3.61 Å)", "P3": "3 P (1 at 2.19, 1 at 2.22 and 1 at 2.23 Å) and 1 Ba at 3.33 Å"}, "lowest_mixture_of_other_formulas": [{"formula": "Ba3P14", "space_group": "P2_1/c", "share_of_atoms": 0.85, "formation_energy_eV_per_atom": -0.625, "structure_is_from": "the Materials Project"}, {"formula": "BaP8", "space_group": "P-1", "share_of_atoms": 0.15, "formation_energy_eV_per_atom": -0.412, "structure_is_from": "the Materials Project"}], "energy_above_that_mixture_meV_per_atom": 82}, "structure": {"cell": {"a": 5.315, "b": 9.767, "c": 5.808, "beta": 105.8}, "sites": [["Ba", "2e", 0.066, 0.25, 0.3867], ["P", "2e", 0.3207, 0.25, 0.947], ["P", "4f", 0.3359, 0.5575, 0.4001], ["P", "4f", 0.3868, 0.5896, 0.0365]], "relaxed_in": "r²SCAN+rVV10", "before_relaxation": {"source": "a calculated one from the Alexandria database", "space_group": "P2_1/m", "cell": {"a": 5.544, "b": 9.776, "c": 5.802, "beta": 104.08}, "sites": [["Ba", "2e", 0.0568, 0.25, 0.3753], ["P", "2e", 0.3167, 0.25, 0.9343], ["P", "4f", 0.3404, 0.5551, 0.4033], ["P", "4f", 0.3958, 0.5918, 0.0398]]}}, "notes_on_the_results": {"notes": ["DFT reaches this structure both by itself and after a learned potential has taken the relaxation's first steps. No distortion of lower symmetry was looked for, except any that an order of spins or orbitals brings, so the crystal may be unstable against one.", "Through its 10 P, Ba shares edges with 6 Ba, and corners with 2 Ba.", "No lower state came from starting with parallel or opposed spins."], "on_the_method": {"known_error": "On compounds with a large volume per atom in our tests, it missed measured formation enthalpies by 0.06 eV per atom and volumes by 1.7% on average. Its competing phases and elements may have used any of our builds. Put on one zero, their energies agreed within 0.13 meV per atom in nine of ten, but about one magnetic run in fifty ended in another state."}}, "run_times": {"relaxation_and_ground_state": ["The learned potential PET-MAD, first guess at the structure, which DFT may not use (12 atoms): 15 s on 4 vCPUs (AMD EPYC).", "r²SCAN+rVV10 single point, 2 runs (12 atoms, spin-polarised): 16 s (32 k-points) and 18 s (40 k-points) on 4 vCPUs (AMD EPYC).", "r²SCAN+rVV10 single point, 10 runs: from 5 s (12 atoms, 126 k-points, light settings) to 12 s (24 atoms, 60 k-points, spin-polarised, light settings) on 16 vCPUs (AMD EPYC), summing to 94 s.", "r²SCAN+rVV10 relaxation, 2 runs (12 atoms): 10 s (48 k-points, 6 steps) and 16 s (144 k-points, 8 steps) on 16 vCPUs (AMD EPYC).", "r²SCAN+rVV10 single point with band energies (12 atoms, 168 k-points, bands at 252 k-points): 13 s on 16 vCPUs (AMD EPYC).", "Together these used 39 vCPU-minutes."]}}